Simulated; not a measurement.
{"formula": "PbTi3O7", "space_group": "P2_1/m", "property": "point defect", "of": {"defect": "interstitial H"}, "method": {"name": "HSE06 supercell at one k-point, with the atoms held where r²SCAN left them after a search in PBEsol, and corrected for its size", "program": "VASP 6.6.1, with our DFT code for the band gap and the permittivities, and pydefect 0.10.1 for the correction", "known_error": "Hydrogen's levels were 0.09 eV from measured ones on average in eight semiconductors, though in wide gaps it came out deep where a shallow state is also seen."}, "notes": ["Charges from +1 to −1 were calculated, in a supercell of 88 atoms whose images lie 10.1 Å apart. There, at one mean-value k-point, away from Γ, VASP relaxed eleven defect structures with PBEsol, and then, with r²SCAN, the best at each charge that the defect held. A relaxation stops, often at its first step in the second functional, once it is predicted to gain under 4 meV more in the first or 8 meV in the second, and that gain is counted. One that runs out of steps may have up to 50 meV left. The size correction (after Kumagai and Oba) uses a static permittivity of 32 to 65 by axis.", "VASP then ran HSE06 on four of the defect's structures and on the perfect cell, with the atoms held. Those are the states that were stable in r²SCAN or might become so, and the hybrid hasn't tested any other charge. The valence-band top is the perfect cell's highest level, moved by r²SCAN's step from its k-point to the true top, and the gap of 3.3 eV is HSE06's by our DFT code. These values leave out spin–orbit coupling, which hardly changes the ground state's gap.", "Only its likeliest places were calculated, so a lower one may have been missed. Only the nearest neighbours are listed, so longer bonds may be left out.", "In such a compound of Pb and Ti, HSE06's gap may be too wide as well as too narrow, and the levels' depths err with it.", "The remaining notes are on the crystal's structure and ground state.", "The gap in r²SCAN is typically 20 to 30% too narrow, by our tests."], "caution": "Some of these results are doubtful; see the notes after them.", "structure": {"cell": {"a": 6.608, "b": 3.805, "c": 10.756, "beta": 98.2}, "sites": [["Pb", "2e", 0.0043, 0.25, 0.1503], ["Ti", "2e", 0.2537, 0.25, 0.6553], ["Ti", "2e", 0.5516, 0.25, 0.8986], ["Ti", "2e", 0.6942, 0.25, 0.5653], ["O", "2e", 0.2505, 0.25, 0.8237], ["O", "2e", 0.3556, 0.25, 0.4788], ["O", "2e", 0.4739, 0.25, 0.0732], ["O", "2e", 0.566, 0.25, 0.7143], ["O", "2e", 0.7444, 0.25, 0.383], ["O", "2e", 0.8324, 0.25, 0.9443], ["O", "2e", 0.9552, 0.25, 0.6291]], "relaxed_in": "r²SCAN", "starting_structure": "a calculated one from the Materials Project"}, "values": {"host_band_gap_eV": 3.31, "stable_charges": [1, 0, -1], "transition_levels": [{"charges": "+1/0", "above_valence_band_eV": null, "below_conduction_band_eV": null}, {"charges": "0/-1", "above_valence_band_eV": null, "below_conduction_band_eV": null}]}, "ground_state": {"method": "r²SCAN", "program": "our DFT code", "energy_above_hull_meV_per_atom": 0, "magnetic_order": "none"}, "notes_on_the_results": {"notes": ["A carrier is widely spread in the hybrid. In so small a cell its exchange with itself and the size correction then make its level too deep, so that isn't settled.", "As the Fermi level rises through the gap, the defect's charge goes from +1 to 0, then −1. (+1/0) isn't settled, and came out 3.00 eV above the valence-band top and 0.31 eV below the conduction-band bottom. (0/−1) isn't settled, and came out 3.25 eV above the valence-band top and 0.07 eV below the conduction-band bottom.", "Counting from the valence-band top, the study from r²SCAN's energies, in the same gap, has (+1/−1) at 2.97 eV.", "At a charge of +1, it has 1 O at 0.98 Å. At a charge of 0, with one unpaired electron and 31% of the atoms' spin on one Ti, it has 1 O at 0.99 Å. At a charge of −1, it has 1 Ti at 1.72 Å.", "At a charge of 0 a carrier has a wide orbital, which in so small a cell gains up to 0.12 eV too much by exchange with itself, so it may be bound that much less."]}, "run_times": {"this_property": ["Our DFT code, r²SCAN single point (22 atoms, 36 k-points): 9 s on 4 vCPUs (AMD EPYC).", "Our DFT code, HSE06 single point with band energies (22 atoms, 36 k-points, bands at 5 k-points): 2.2 min on 16 vCPUs (AMD EPYC).", "Our DFT code, r²SCAN single point with band energies (22 atoms, 80 k-points, bands at 4 k-points): 13 s on 4 vCPUs (AMD EPYC).", "Our DFT code, r²SCAN DFPT Γ-point phonons, permittivity and Born charges with their ground state (22 atoms, 60 k-points, further k-points of its own for the field's response): 64 s on 16 vCPUs (AMD EPYC).", "pydefect, finite-size charge corrections, 20 runs: 2 to 6 s each on 4 vCPUs (AMD EPYC), summing to 62 s.", "Its runs, timed or not, include those on the perfect crystal, and the semilocal search for the defect's structures."]}}